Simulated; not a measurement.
{"material": "amorphous Si₈₁H₁₉ at 2.246 g/cm³", "family": "covalent amorphous films", "design": {"base": "Si", "second": "H", "second_percent": 19, "third": null, "third_percent": 0, "fourth": null, "fourth_percent": 0, "packing": 100}, "nominal_atomic_percent": {"H": 19.0, "Si": 81.0}, "method": "One cell of this glass, which learned potentials quenched from the melt and DFT then relaxed. One cell's values scatter about the glass's. Springs hindered gas molecules from forming while it was hot, and where there is Si they also hinder any O from bonding to C or H. The density is an input. So fast a quench leaves far more dangling bonds than a real film has, and the composition may really crystallise or unmix. VASP then calculated the cells in r²SCAN+rVV10 at one k-point, without spin. A learned potential proposes how the ions follow a strain or a field, and directions in which it slides are pinned. That can leave one cell's modulus a fifth too high. The moduli are Voigt's averages, an upper bound. Neighbours are counted within 0.4 Å of the sum of their covalent radii but not across four-membered rings, and their means are over the atoms other than hydrogen. The mean bond length averages each kind of bond's median, and leaves out bonds to hydrogen. The formation energy is from the elements' crystals and molecules, with no correction. The electrons' responses are plain r²SCAN's. The spectrum is of independent electrons on a finer mesh, with the empty bands raised by HSE06's shift. The index is at 633 nm, from ε∞ in a finite field, with that spectrum's dispersion.", "check_against_measurements": {"summary": "Against measurements on deposited films, at their measured densities, this method's mean error, and its root-mean-square error in a change, were: Young's modulus 15% high and 31% (9 cases, and 4 with no value); index 31% high and 76% (10 cases, and 7 with no value); dielectric constant κ 4% low and 23% (13 cases, and 1 with no value). Over amorphous materials of all sorts, they were 1% high and 2% for 50 bond lengths, and 1% high and 13% for 53 coordination numbers. The index did no better than predicting no change. No formation energy or thermal conductivity was compared.", "properties": {"Young's modulus": {"bar": "missed, with an error in a change of 31%, against a bar of 22% and 143% for predicting no change", "least_change_taken_as_resolved": "37%"}, "dielectric constant κ": {"bar": "missed, with an error in a change of 23%, against a bar of 15% and 40% for predicting no change", "least_change_taken_as_resolved": "27%"}, "mean bond length": {"bar": "missed, with an error in a change of 2.7% among films, against a bar of 2% and 22% for predicting no change", "least_change_taken_as_resolved": "4%"}, "mean coordination number": {"bar": "missed, with an error in a change of 13% (15% among films), against a bar of 10% and 69% for predicting no change", "least_change_taken_as_resolved": "17%"}}, "failed": {"refractive index": "an error in a change of 76%, against a bar of 3.5% and 18% for predicting no change"}}, "atoms_in_the_cell": {"H": 22, "Si": 94}, "density_g_per_cm3": 2.246, "youngs_modulus_gpa": 89.265, "mean_coordination": 4.043, "mean_bond_length_angstrom": 2.338, "formation_energy_ev_per_atom": 0.259, "pressure_gpa": 3.443, "bulk_modulus_gpa": 70.896, "shear_modulus_gpa": 34.595, "failures": [], "structure_from_the_learned_potential": {"cubic_cell_side_angstrom": 12.532, "positions_angstrom": {"H": [[5.521, 12.286, 3.176], [6.035, 3.297, 3.297], [3.831, 2.113, 6.387], [0.082, 3.627, 1.994], [10.606, 2.225, 4.814], [10.059, 2.08, 1.015], [6.338, 4.707, 4.643], [12.039, 0.196, 2.631], [10.766, 3.25, 2.744], [1.737, 2.261, 0.707], [11.722, 3.923, 12.52], [9.878, 12.267, 0.828], [4.373, 1.967, 2.205], [1.046, 1.587, 4.079], [9.153, 1.053, 4.461], [0.092, 3.73, 4.274], [6.687, 12.149, 1.248], [2.608, 0.547, 5.332], [2.253, 11.99, 3.025], [8.435, 2.893, 3.013], [11.494, 0.945, 12.391], [4.271, 3.346, 4.354]], "Si": [[6.513, 0.3, 9.465], [9.493, 7.676, 0.828], [9.518, 1.314, 7.725], [2.388, 7.399, 8.878], [7.182, 10.598, 9.509], [8.254, 12.487, 4.043], [1.25, 1.243, 10.43], [6.646, 7.322, 6.218], [10.082, 4.88, 6.414], [2.116, 5.533, 3.434], [11.612, 0.78, 10.92], [2.966, 10.816, 9.125], [2.042, 2.87, 11.907], [9.411, 5.487, 8.537], [9.293, 5.557, 4.348], [11.68, 8.093, 7.921], [6.127, 7.075, 2.64], [7.035, 6.004, 4.418], [0.531, 10.709, 4.798], [7.036, 7.85, 11.511], [10.167, 2.169, 9.796], [9.554, 7.776, 8.747], [2.489, 11.645, 5.705], [0.418, 4.447, 8.377], [3.04, 4.003, 4.842], [6.27, 3.538, 8.099], [5.58, 5.616, 7.365], [10.48, 11.44, 10.209], [9.678, 10.699, 3.419], [8.998, 4.702, 0.514], [2.624, 5.041, 8.747], [4.613, 12.076, 8.058], [10.118, 9.118, 5.133], [11.716, 10.208, 6.716], [4.934, 0.461, 11.189], [1.323, 0.981, 8.14], [8.603, 10.622, 11.481], [3.016, 10.902, 2.341], [1.075, 2.816, 4.915], [5.018, 8.86, 6.73], [0.386, 8.139, 9.86], [1.695, 5.161, 12.275], [7.727, 3.476, 11.568], [2.221, 10.762, 0.2], [6.882, 12.185, 5.95], [12.117, 6.012, 6.876], [5.086, 10.873, 3.37], [12.501, 10.275, 0.657], [5.747, 3.846, 0.101], [0.477, 6.564, 4.838], [3.522, 1.588, 7.754], [1.256, 11.24, 7.644], [10.896, 7.191, 4.047], [3.448, 8.876, 12.163], [0.209, 2.59, 7.011], [10.151, 11.586, 7.873], [2.921, 7.848, 6.604], [5.736, 2.547, 2.063], [6.464, 11.509, 12.167], [4.275, 2.657, 11.4], [7.482, 6.442, 0.831], [3.397, 5.525, 6.585], [8.513, 8.548, 6.777], [8.308, 1.349, 10.979], [3.427, 6.646, 0.242], [3.765, 8.835, 9.922], [3.781, 6.89, 2.505], [11.874, 11.252, 2.774], [9.133, 1.001, 0.597], [7.56, 4.71, 9.613], [11.006, 4.339, 9.715], [9.459, 3.93, 2.695], [11.592, 9.654, 11.101], [8.72, 9.762, 1.527], [8.064, 10.719, 7.365], [9.455, 8.411, 11.08], [5.827, 8.768, 8.994], [2.366, 8.694, 2.773], [4.199, 3.304, 9.184], [2.781, 12.131, 10.994], [4.823, 10.978, 5.759], [10.595, 2.632, 6.24], [1.501, 8.606, 4.913], [11.015, 5.09, 11.905], [5.981, 6.442, 9.605], [6.539, 9.341, 2.316], [0.619, 8.134, 1.164], [7.348, 0.826, 2.054], [11.44, 6.819, 1.87], [7.174, 1.422, 7.497], [5.396, 6.022, 11.834], [0.15, 6.75, 11.703], [5.654, 9.388, 0.156], [0.57, 5.012, 1.787]]}}, "structure_relaxed_by_dft": {"cubic_cell_side_angstrom": 12.532, "positions_angstrom": {"H": [[5.515, 12.302, 3.196], [6.018, 3.255, 3.376], [3.878, 2.118, 6.467], [0.074, 3.579, 2.017], [10.612, 2.248, 4.824], [10.058, 2.109, 0.992], [6.383, 4.727, 4.593], [12.093, 0.237, 2.594], [10.74, 3.152, 2.791], [1.74, 2.223, 0.74], [11.779, 3.864, 12.481], [9.926, 12.274, 0.884], [4.375, 1.952, 2.169], [0.886, 1.626, 4.066], [9.185, 1.113, 4.475], [0.019, 3.831, 4.341], [6.686, 12.149, 1.299], [2.6, 0.627, 5.327], [2.243, 11.951, 3.048], [8.375, 2.966, 3.105], [11.503, 0.923, 12.415], [4.197, 3.246, 4.337]], "Si": [[6.485, 0.277, 9.447], [9.604, 7.663, 0.881], [9.521, 1.314, 7.731], [2.382, 7.382, 8.86], [7.215, 10.519, 9.536], [8.285, 0.016, 4.043], [1.241, 1.298, 10.437], [6.665, 7.34, 6.195], [10.064, 4.9, 6.431], [2.104, 5.55, 3.425], [11.619, 0.794, 10.939], [2.884, 10.816, 9.153], [2.072, 2.864, 11.957], [9.376, 5.509, 8.543], [9.332, 5.589, 4.347], [11.66, 8.091, 7.932], [6.153, 7.077, 2.601], [7.075, 6.037, 4.394], [0.558, 10.754, 4.759], [6.948, 7.662, 11.599], [10.15, 2.172, 9.809], [9.526, 7.806, 8.742], [2.484, 11.718, 5.693], [0.41, 4.462, 8.395], [2.997, 3.969, 4.808], [6.27, 3.53, 8.094], [5.591, 5.59, 7.292], [10.527, 11.445, 10.189], [9.697, 10.763, 3.421], [9.018, 4.638, 0.528], [2.641, 5.026, 8.703], [4.546, 12.031, 8.087], [10.124, 9.167, 5.124], [11.762, 10.213, 6.726], [4.911, 0.48, 11.171], [1.305, 1.007, 8.145], [8.752, 10.607, 11.589], [3.024, 10.893, 2.334], [0.999, 2.85, 4.907], [5.021, 8.867, 6.706], [0.375, 8.092, 9.857], [1.704, 5.149, 12.314], [7.732, 3.447, 11.56], [2.193, 10.778, 0.199], [6.889, 12.214, 5.934], [12.115, 6.018, 6.881], [5.099, 10.878, 3.356], [12.469, 10.269, 0.643], [5.8, 3.895, 0.16], [0.495, 6.6, 4.859], [3.518, 1.597, 7.822], [1.234, 11.272, 7.622], [10.92, 7.237, 4.071], [3.417, 8.885, 12.134], [0.186, 2.609, 7.027], [10.175, 11.592, 7.864], [2.931, 7.827, 6.589], [5.744, 2.548, 2.104], [6.5, 11.397, 11.802], [4.322, 2.69, 11.461], [7.633, 6.448, 0.909], [3.397, 5.493, 6.523], [8.512, 8.585, 6.777], [8.301, 1.301, 11.0], [3.407, 6.658, 0.217], [3.747, 8.847, 9.89], [3.807, 6.88, 2.478], [11.889, 11.294, 2.737], [9.154, 0.995, 0.629], [7.538, 4.71, 9.623], [10.982, 4.359, 9.73], [9.469, 3.909, 2.73], [11.569, 9.625, 11.067], [8.765, 9.743, 1.547], [8.072, 10.759, 7.373], [9.323, 8.323, 11.099], [5.822, 8.722, 8.968], [2.389, 8.677, 2.756], [4.207, 3.321, 9.235], [2.74, 12.157, 11.004], [4.825, 11.013, 5.779], [10.574, 2.652, 6.253], [1.526, 8.637, 4.91], [11.038, 5.058, 11.934], [5.91, 6.389, 9.52], [6.515, 9.371, 2.215], [0.66, 8.149, 1.142], [7.335, 0.792, 2.03], [11.513, 6.844, 1.917], [7.176, 1.422, 7.505], [5.261, 5.942, 11.677], [0.171, 6.734, 11.703], [5.646, 9.363, 0.051], [0.542, 4.972, 1.808]]}}, "run_times": ["melt and quenches on learned NEPs in LAMMPS, and an anneal on PET-MAD-S 1.6, 6 runs (115 to 116 atoms): 5,440 to 5,522 s each on 4 vCPUs (AMD EPYC).", "r²SCAN+rVV10 relaxation in VASP, 6 runs (115 to 116 atoms): 159 to 945 s each on 16 vCPUs (AMD EPYC, Intel Xeon).", "r²SCAN response to a field in VASP, 2 runs (115 to 116 atoms): 897 to 1,106 s each on 16 vCPUs (AMD EPYC).", "r²SCAN+rVV10 force constants in VASP, 2 runs (115 to 116 atoms): 339 to 343 s each on 16 vCPUs (AMD EPYC).", "r²SCAN+rVV10 elastic constants in VASP, 6 runs (115 to 116 atoms): 503 to 673 s each on 16 vCPUs (AMD EPYC, Intel Xeon).", "HSE06 levels in VASP, 4 runs (115 to 116 atoms): 74 to 367 s each on 16 vCPUs (AMD EPYC).", "r²SCAN optical spectrum in VASP, 4 runs (115 to 116 atoms): 205 to 349 s each on 16 vCPUs (AMD EPYC).", "r²SCAN response to a field in VASP, with no result, 2 runs: 36 to 47 s each on 16 vCPUs (AMD EPYC)."]}